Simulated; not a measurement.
{"formula": "ZnO", "space_group": "P6_3mc", "property": "point defect", "of": {"defect": "Li on Zn's site"}, "method": {"name": "DD-RSH-CAM supercell at one k-point, with the atoms relaxed from where r²SCAN left them after a search in PBEsol, and corrected for its size, with r²SCAN's changes of energy in a larger supercell of 140 atoms", "program": "VASP 6.6.1, with our DFT code for the band gap and the permittivities, and pydefect 0.10.1 for the correction", "known_error": "Four deep acceptors' levels were 0.4 to 1.2 eV deeper than measured; those tests had no larger supercell and no relaxation in the hybrid."}, "notes": ["Charges from +1 to −1 were calculated, in a supercell of 72 atoms whose images lie 9.7 Å apart. There, at one mean-value k-point, away from Γ, VASP relaxed nine defect structures with PBEsol, and then, with r²SCAN, the best at each charge that the defect held. A relaxation stops, often at its first step in the second functional, once it is predicted to gain under 4 meV more in the first or 8 meV in the second, and that gain is counted. One that runs out of steps may have up to 50 meV left. The size correction (after Kumagai and Oba) uses a static permittivity of 8.8 to 9.7 by axis.", "This Li has no valence electron left to give once the defect's charge is −1, so at +1 the further holes are on the host's atoms, some of which may have formed a new bond. Only the nearest neighbours are listed, so longer bonds may be left out.", "The remaining notes are on the crystal's structure and ground state.", "The gap of an oxide of Zn, Cd, In or tetravalent Sn in r²SCAN is often half the real one."], "caution": "Some of these results are doubtful; see the notes after them.", "structure": {"cell": {"a": 3.235, "c": 5.212}, "sites": [["Zn", "2b", "1/3", "2/3", 0], ["O", "2b", "1/3", "2/3", 0.3795]], "relaxed_in": "r²SCAN", "starting_structure": "a measured one from the Crystallography Open Database"}, "values": {"host_band_gap_eV": 3.92, "stable_charges": [1, 0, -1], "further_charges_may_be_stable": true, "transition_levels": [{"charges": "+1/0", "above_valence_band_eV": 0.67, "below_conduction_band_eV": 3.25}, {"charges": "0/-1", "above_valence_band_eV": 1.42, "below_conduction_band_eV": 2.5}], "capture_of_a_carrier": {"charge_before": 0, "captures": "electron", "zero_phonon_line_eV": 2.5, "relaxation_energy_eV": 1.34, "mean_phonon_energy_meV": 44, "huang_rhys_factor": 30.6, "classical_barrier_to_nonradiative_capture_eV": 0.25, "emission_peak_if_radiative_eV": 1.16, "emission_width_at_300_K_eV": 0.69}}, "measured": ["Measured on ZnO (P63mc): defect level above the valence band 0.15 eV (for Li, acceptor, shallower of two states, EPR).", "Measured on ZnO (P63mc): defect level above the valence band 280 meV (for Li, acceptor, Zn site).", "Measured on ZnO (P63mc): defect level above the valence band 0.85 eV (for Li, acceptor, deep state, EPR).", "Measured on ZnO (P63mc): defect level above the valence band 300 meV (for Li, shallow acceptor, approximate).", "Measured on ZnO (P63mc): defect level above the valence band 300 meV (for Li, acceptor, Zn site).", "Measured on ZnO (P63mc): defect level above the valence band 0.15 eV (for Li, acceptor, shallow state, EPR)."], "ground_state": {"method": "r²SCAN", "program": "our DFT code", "energy_above_hull_meV_per_atom": 0, "magnetic_order": "none"}, "notes_on_the_results": {"notes": ["VASP then relaxed the perfect cell and three of the defect's structures in DD-RSH-CAM, on the same lattice. The perfect cell's atoms hardly moved. The valence-band top is the perfect cell's highest level, moved by r²SCAN's step from its k-point to the true top, and the gap of 3.9 eV is DD-RSH-CAM's by our DFT code. DD-RSH-CAM's share of exact exchange falls from 100% at short range to 23% at long range, which is the inverse of the crystal's electronic permittivity, and is half way between at 0.3 Å.", "With r²SCAN, VASP also relaxed the states that are stable or nearly so in a larger supercell, of 140 atoms whose images lie 12.4 Å apart, and corrected them likewise. That changed their energies by +0.11 eV at 0 and −0.01 eV at −1. DD-RSH-CAM wasn't run in that cell, and its energies at those charges are given the same changes. A still larger cell might move a level by up to as much again, either way.", "As the Fermi level rises through the gap, the defect's charge goes from +1 to 0, then −1. (+1/0) lies 0.67 eV above the valence-band top and 3.25 eV below the conduction-band bottom. (0/−1) lies 1.42 eV above the valence-band top and 2.50 eV below the conduction-band bottom.", "Counting from the valence-band top, the study from r²SCAN's energies, in HSE06's gap of 2.5 eV, has (0/−1) at 0.37 eV. That puts (0/−1) 2.15 eV below HSE06's conduction-band bottom. That study's energy at a charge of 0 isn't plain r²SCAN's, whose self-interaction tends to spread a carrier. The trapped hole's energy is taken from its orbital, as calculated in the same structure without that carrier.", "At a charge of −1, it has 4 O at 1.97 Å, where Zn had 4 O at 1.97 Å. At a charge of 0, with one unpaired electron and 87% of the atoms' spin on one O, it has 3 O at 1.89 Å, where Zn had 4 O at 1.97 Å, and lies 0.3 Å off the site. At a charge of +1, it has 4 O at 1.85 to 1.91 Å, where Zn had 4 O at 1.97 Å, and lies 0.4 Å off the site, and 2 O atoms have moved 0.9 Å off their sites.", "The defect's own relaxation in DD-RSH-CAM gained 0.09 eV at +1, 0.22 eV at 0 and 0.01 eV at −1. With self-interaction taken out, the study in r²SCAN traps a hole 0.37 eV from the valence-band top, at a charge of 0. Methods can differ by half an eV or more on such a carrier, even on one structure.", "At a charge of 0 the defect can capture an electron from the conduction-band bottom, which frees 2.50 eV. The atoms then move, by 3.1 amu^½ Å in mass-weighted distance, and give 1.34 eV to phonons, so the emission peaks at 1.16 eV. Of that relaxation, 0.26 eV is the correction for the cell's size, mostly for the ions' polarisation beyond it. The motion and its forces are only those within the cell. By the forces that set off that motion, the phonons' mean energy is 44 meV, and so the Huang–Rhys factor is 31. That makes the band 0.57 eV wide at half its height in the cold, and 0.69 eV at 300 K. The two states' parabolas cross 0.25 eV up, which is the classical barrier to capture without light. Any error in DD-RSH-CAM's gap passes into these energies. Stiff modes rule the phonons' mean energy, so the Huang–Rhys factor is a lower bound. This hybrid's light wasn't checked against measurement.", "No starting structure put a second hole into the first one's distortion, so a state with two may lie lower than any here, which would deepen its level or add one.", "The larger supercell raises the level (+1/0) by 0.11 eV, or 3% of the gap. That move may be false, since the charge +1 wasn't run there and got no change. In our tests on nine oxides of Zn, Cd or main-group metals, DD-RSH-CAM's gap was always wider than the measured one, by 0.7 eV on average. So this gap may be too wide, and levels may lie nearer one edge or both than is given."]}, "run_times": {"this_property": ["Our DFT code, r²SCAN DFPT permittivity and Born charges with their ground state (4 atoms, 600 k-points, 600-point k-mesh for the density and further k-points of its own for the field's response): 21 s on 4 vCPUs (Intel Xeon).", "Our DFT code, RPA@r²SCAN dielectric matrix at one q-point with its ground state (4 atoms, 18 k-points, 424 empty bands, 150 eV screening cutoff): 4 s on 4 vCPUs (Intel Xeon).", "Our DFT code, DD-RSH-CAM single point (4 atoms, 405 k-points): 11 s on 16 vCPUs (Intel Xeon).", "Our DFT code, DD-RSH-CAM's screened stand-in single point with band energies (4 atoms, 405 k-points, bands at 1 k-point): 10 s on 16 vCPUs (Intel Xeon).", "Our DFT code, r²SCAN single point (4 atoms, 245 k-points): 4 s on 4 vCPUs (Intel Xeon Platinum 8488C).", "Our DFT code, HSE06 single point with band energies (4 atoms, 405 k-points, bands at 1 k-point): 16 s on 16 vCPUs (AMD EPYC).", "Our DFT code, r²SCAN single point with band energies (4 atoms, 486 k-points, bands at 4 k-points): 6 s on 4 vCPUs (Intel Xeon Platinum 8488C).", "Our DFT code, r²SCAN DFPT Γ-point phonons, permittivity and Born charges with their ground state (4 atoms, 600 k-points, 600-point k-mesh for the density and further k-points of its own for the field's response): 44 s on 4 vCPUs (Intel Xeon).", "pydefect, finite-size charge corrections, 17 runs: 2 to 5 s each on 4 vCPUs, summing to 44 s.", "Its runs, timed or not, include those on the perfect crystal, and the semilocal search for the defect's structures."]}}